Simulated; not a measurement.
{"formula": "CaCu3O4", "space_group": "Pm-3n", "property": "surface energy and band edges", "of": {"face": "(1 1 1)", "termination": "half a plane of Ca, with Cu3O4 at 0.80 Å beneath it as cut"}, "method": {"name": "r²SCAN on a slab", "program": "dft", "known_error": "Magnets with a gap are untested, and on ten faces of other crystals ionisation energies were on average 0.8 eV too low in r²SCAN and 0.4 eV off in HSE06, and up to 1.7 and 1.1 too low."}, "notes": ["The slab was started in the crystal's magnetic order, and no other was tried at the face.", "The band edges given are the crystal's own.", "The surface stress is rough: in our test on one face of a metal, it went from 0.8 to 1.9 N/m with the mesh and the thickness.", "The moments are sizes, for each element's outermost atoms, however deep those lie. Each is within a sphere whose radius is about 0.4 of its atom's shortest bond, so a change in that bond at the face changes the value by that alone.", "The cut leaves half of one plane on each side, and a face that ends in a whole plane can have very different values.", "The slab's atoms weren't shaken in DFT, so any distortion that orders the orbitals at the face may have been missed. In our tests with a U on six faces whose ions have a choice of orbitals, shaking lowered two surface energies, by 12 and 23%.", "The slab is bare and stoichiometric. A learned potential (PET-OMat) chose its cut and starting positions, from which r²SCAN relaxed it, with its middle held. A reconstruction may have been missed.", "The remaining notes are on the crystal's structure and ground state.", "r²SCAN can choose the wrong magnetic order, or give one to a crystal that really has none."], "caution": "Some of these results are doubtful; see the notes after them.", "structure": {"cell": {"a": 5.544}, "sites": [["Ca", "2a", 0, 0, 0], ["Cu", "6c", 0.25, 0, 0.5], ["O", "8e", 0.25, 0.25, 0.25]], "relaxed_in": "r²SCAN", "starting_structure": "a calculated one from the Materials Project", "slab": {"atoms": 192, "thickness_A": 19.2, "surface_cell": {"a": 7.83, "b": 13.6, "gamma": 90.0}}}, "values": {"surface_energy_J_per_m2": 1.26, "ionisation_energy_eV": 4.38, "electron_affinity_eV": 4.17, "work_function_eV": 4.29, "gap_at_face_eV": 0.0, "tensile_surface_stress_averaged_over_directions_N_per_m": 1.1, "outer_atoms_move_out_from_slab_middle_A": {"Ca": -0.15}, "moment_within_spheres_of_topmost_atoms_μB": {"Cu": 0.41}, "their_moment_within_spheres_in_the_crystal_μB": {"Cu": 0.51}}, "ground_state": {"method": "r²SCAN", "program": "dft", "energy_above_hull_meV_per_atom": 0, "magnetic_order": "antiferromagnetic"}, "notes_on_the_results": {"notes": ["The slab has next to no gap. That may be because its faces have states of their own, but also because its d or f electrons have filled other orbitals than in the crystal, so all its values are doubtful.", "HSE06 wasn't run on this slab, and so gives no band edges, but it gives the crystal a gap of 2.40 eV.", "The cut breaks 11.3 Ca–O (2.39 to 2.41 Å) and 11.3 Cu–O (1.96 Å) bonds per nm², besides 5.6 Cu–Cu (2.74 to 2.80 Å) contacts, for the two new faces together.", "Another cut of this face gives 1.28 J/m², as the mean of its two sides.", "The remaining notes are on the crystal's structure and ground state.", "In its magnetic order, a distortion strains the crystal by up to 0.2% and shifts atoms by up to 0.03 Å, which is averaged out in the structure that is given.", "Without a U, the gap in r²SCAN of a compound with moments on an open d shell can be several times too narrow."]}, "run_times": {"this_property": ["The learned potential PET-OMat, first guess at the structure, which DFT may not use (32 atoms): 10 s on 4 vCPUs (Intel Xeon).", "The learned potential PET-OMat, screening and relaxations of candidate slabs, 6 runs: from 9 s (at most 96 atoms) to 4.1 min (at most 96 atoms, 4 faces) on 16 vCPUs, summing to 11 min.", "r²SCAN single point, 14 runs (spin-polarised): from 20 s (32 atoms, 132 k-points) to 30 min (192 atoms, 28 k-points, cell with vacuum) on 16 vCPUs, summing to 2.3 h.", "r²SCAN single point, 2 runs (192 atoms, 28 k-points, spin-polarised, cell with vacuum): 38 min each on 32 vCPUs (Intel Xeon).", "r²SCAN relaxation in a fixed cell, 10 runs (spin-polarised, cell with vacuum): from 90 s (64 atoms, 9 k-points, 4 steps) to 17 min (128 atoms, 15 k-points, 5 steps) on 16 vCPUs, summing to 57 min.", "r²SCAN relaxation in a fixed cell, 2 runs (15 k-points, spin-polarised, cell with vacuum, 5 steps): 13 min (128 atoms) and 13 min (192 atoms) on 32 vCPUs (Intel Xeon).", "r²SCAN single point with band energies (192 atoms, 28 k-points, bands at 17 k-points, spin-polarised, cell with vacuum): 32 min on 32 vCPUs (Intel Xeon).", "r²SCAN single point with band energies, 4 runs (spin-polarised): from 5 s (32 atoms, 36 k-points, bands at 1 k-point) to 17 min (96 atoms, 70 k-points, bands at 29 k-points, cell with vacuum) on 16 vCPUs, summing to 35 min.", "HSE06 single point with band energies (32 atoms, 36 k-points, bands at 4 k-points, spin-polarised): 96 s on 32 vCPUs (Intel Xeon).", "HSE06 single point, 2 runs (64 atoms, spin-polarised, cell with vacuum): 9.2 min (12 k-points) and 16 min (9 k-points) on 16 vCPUs.", "Together these used 144 vCPU-hours.", "These runs were for 4 cuts of its faces together."]}}